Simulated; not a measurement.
{"property": "adsorption energy", "adsorbate": "MoF6", "adsorbate_name": "molybdenum hexafluoride", "adsorbate_formula": "F6Mo", "surface": "bare C54-TiSi₂(001)", "series": ["Adsorption of compounds of Mo on bare C54-TiSi₂(001), changing the ligands", "Adsorption of the compounds MF6 on bare C54-TiSi₂(001), changing the central atom M", "Adsorption of MoF6 on bare silicides and aluminides, changing the compound"], "definition": "The energy of the slab with one adsorbate, less those of the relaxed clean slab and the free adsorbate, so that a negative one means binding. It has no zero-point, thermal or spin–orbit term.", "method": "Plane-wave PAW DFT, with a dipole correction and Gaussian smearing of 0.2 eV, extrapolated to none. r²SCAN+rVV10 relaxed the slabs at a cutoff of 570 eV with a shifted 2×2 mesh, and their energies are single points with a Γ-centred 3×3 mesh. rev-vdW-DF2, vdW-DF2 and optB88-vdW each relaxed the lowest structure and its references again, with no search of its own (so a looser form may be lower in it) and with the slab scaled to its own lattice, at 510 eV (570 for vdW-DF2 and optB88-vdW). The free adsorbate is in a box, at Γ with 0.01 eV of smearing. The DFT code's cutoffs are the middle of a smooth edge, and its single points have its search for lower electronic states. The slab's runs have no spin, and that with the adsorbate was tested for a magnetic state.", "slab": "The slab was cut from the bulk crystal, with 4 atomic layers. The lowest 2 are held at the bulk's places. Its cell has 32 Ti and 64 Si, and one adsorbate on one side, which is 0.64 per nm².", "search": "The learned potential PET-MAD with D3 and another learned potential proposed poses from 240 starts and 48 further moves. DFT took a few steps in 13 trials, and went on to relax 5. The search was for the whole molecule, and didn't look for its reactions, whose products may lie much lower. One of DFT's starts was a structure from a separate study on the same slab. Starts were put in contact, so a barrier may lie between the gas and a structure here.", "known_errors": "This sort of face wasn't checked against measurements. On others r²SCAN+rVV10 mostly bound small adsorbates too strongly, with mean errors of 23% for atoms, radicals and CO on bare metals, 31% for other molecules there and 41% on bare conducting compounds. Against the RPA on its own structures, on Cu, Ru, Mo and TiN, r²SCAN+rVV10 bound molecules more strongly by 0.42 eV on average (44%, in 38 cases), and atoms and radicals by 0.45 eV (12%, in 17). rev-vdW-DF2 did so by 21% and 13%. In 70 random cases, two searches that were at least as thorough as this one differed by over 0.05 eV in five (by up to 1.2 eV, or about 50%), and in a sixth only one of them found a minimum with the molecule whole. So a lower structure is missed in a few per cent or more. In 25 cases, 1.3 to 2 times the area moved the energy by 0.02 eV on average (1%), and 0.19 at most. On ten metallic faces two more held layers moved CO's and O's energies by 0.06 eV on average (2%), and by 0.13 at most.", "notes": ["This four-layer slab takes a slight (2×1) distortion, which is calculated and not a measured one.", "The energies here count from a higher, metastable form."], "doubts": ["Some of these results are doubtful; see the notes after them."], "adsorption_energy_eV": {"r²SCAN+rVV10": -4.54, "rev-vdW-DF2": -3.86, "vdW-DF2": null, "optB88-vdW": -4.41}, "why_null": {"vdW-DF2": "The slab doesn't keep its form in that functional, where atoms of the clean one moved by up to 1.0 Å."}, "lower_product_from_another_start": {"about": "So in r²SCAN+rVV10 the whole adsorbate is at best metastable. The barrier to this wasn't calculated and may be high, and other products may lie lower.", "binding": "It is split into F4Mo (bonded to the surface's Si and Ti) and 2 × F (bonded to the surface's Ti). Within the adsorbate 2 Mo–F bonds opened.", "energy_from_the_same_zero_eV": {"r²SCAN+rVV10": -7.18, "rev-vdW-DF2": -6.77, "vdW-DF2": null, "optB88-vdW": -6.96}, "why_null": {"vdW-DF2": "The slab doesn't keep its form in that functional, where atoms of the clean one moved by up to 1.0 Å."}}, "in_r²SCAN+rVV10": {"geometry": {"about": "A bond here is a distance within 0.4 Å of the sum of two covalent radii, or 0.3 Å with H.", "binding": "Its Mo is bonded to 2 Si of the surface; 4 of its F are each bonded to 1 Ti of the surface; 1 of its F is bonded to 1 Si of the surface. Within the slab 5 Si–Ti and 3 Si–Si bonds opened and 2 Si–Ti and 3 Si–Si bonds formed.", "bonds_to_the_surface": {"adsorbate Mo (which had bonds to 6 F) to surface Si": {"ang": [2.42, 2.61], "bond_index_ICOBI": [0.51, 0.42]}, "adsorbate F (which had bonds to 1 Mo) to surface Ti": {"ang": [1.97, 2.0, 2.04, 2.12], "bond_index_ICOBI": [0.43, 0.37, 0.35, 0.28]}, "adsorbate F (which had bonds to 1 Mo) to surface Si": {"ang": [1.73], "bond_index_ICOBI": [0.48]}}, "height_of_its_lowest_F_over_the_outermost_Si_and_Ti_ang": 1.3, "its_most_changed_bonds_free_and_adsorbed_ang": {"Mo–F": [[1.829, 2.207], [1.829, 2.168], [1.829, 2.078], [1.829, 2.052]]}, "largest_move_in_the_slab_but_for_H_ang": {"Si": 1.53}, "shortest_distance_to_its_periodic_images_ang": 8.68}, "parts_of_the_energy_eV": {"straining_the_slab": 1.87, "straining_the_adsorbate": 6.54, "joining_the_two_in_those_shapes": -12.95}, "rVV10's_term_within_the_whole_eV": -0.4, "bader_charges_e": {"net_on_the_adsorbate's_atoms": -2.41, "at_its_closest_bonds_before_and_after": {"surface Ti": [1.23, 1.46], "adsorbate Mo (which had bonds to 6 F)": [3.25, 1.88], "adsorbate F (which had bonds to 1 Mo)": [-0.54, -0.73], "surface Si": [-0.66, -0.64]}}, "dipole_of_the_free_adsorbate_debye": 0.0, "work_function_clean_and_covered_eV": [3.84, 5.02], "d_band_centre_of_the_clean_site_from_the_fermi_level_eV": {"Ti": 0.96}, "other_relaxed_structures": [{"binding": "3 of its F are each bonded to 1 Ti of the surface; its Mo is bonded to 2 Si of the surface; 1 of its F is bonded to 2 Ti of the surface; 1 of its F is bonded to 1 Si of the surface. Within the slab 3 Si–Ti and 2 Si–Si bonds opened and 1 Si–Ti and 2 Si–Si bonds formed.", "closest_bonds": ["adsorbate F (which had bonds to 1 Mo) to surface Ti, 1.93 Å", "adsorbate F (which had bonds to 1 Mo) to surface Ti, 1.98 Å"], "energy_from_the_same_zero_eV": -3.59}, {"binding": "3 of its F are each bonded to 1 Ti of the surface. Within the slab 4 Si–Si and 4 Si–Ti bonds opened and 2 Si–Ti and 4 Si–Si bonds formed.", "closest_bonds": ["adsorbate F (which had bonds to 1 Mo) to surface Ti, 1.94 Å", "adsorbate F (which had bonds to 1 Mo) to surface Ti, 1.97 Å"]}], "structure": {"about": "In Å, from the slab's nearest atom, with z along the outward normal.", "cell_ang": [[12.547, 0.0, 0.0], [-1.763, 12.492, 0.0], [0.0, 0.0, 27.0]], "adsorbate": ["Mo 2.48 0.23 0.80", "F 0.47 -0.12 1.66", "F 3.84 1.72 0.33", "F 1.63 2.08 0.98", "F 2.23 -1.80 0.97", "F 3.20 0.37 2.58", "F 4.45 -0.58 0.39"], "nearest_atoms_of_the_slab": ["Si 0.00 0.00 0.00", "Ti 5.90 -0.75 -0.92", "Ti 2.48 2.50 -0.91", "Ti 1.58 -2.20 -0.92", "Si 2.02 0.14 -1.57", "Si 4.22 -2.96 -1.20", "Si -0.33 3.15 -1.11", "Si 6.58 1.74 -1.30", "Si 4.22 4.70 -1.12", "Si -1.16 -1.94 -0.89", "Si 1.60 4.97 -1.07", "Si 2.36 -4.72 -1.07", "Si 3.11 1.30 -3.20", "Ti 3.78 -1.42 -3.14", "Si 8.11 0.49 -0.06", "Si 5.53 0.59 -3.13", "Ti -2.10 1.06 -0.96", "Ti 0.25 1.67 -3.10", "Si 0.92 -0.99 -3.22", "Si 7.52 2.79 -3.20"]}}, "as_the_other_functionals_relaxed_it": {"rev-vdW-DF2": {"lattice_longer_by_percent": 0.6, "binding": "Its Mo is bonded to 2 Si of the surface; 4 of its F are each bonded to 1 Ti of the surface; 1 of its F is bonded to 1 Si of the surface. Within the slab 5 Si–Ti and 3 Si–Si bonds opened and 2 Si–Ti and 2 Si–Si bonds formed.", "bond_from_its_Mo_to_Si_ang": 2.43}, "optB88-vdW": {"lattice_longer_by_percent": 1.0, "binding": "Its Mo is bonded to 1 Si of the surface; 4 of its F are each bonded to 1 Ti of the surface; 1 of its F is bonded to 1 Si of the surface. Within the slab 5 Si–Ti and 3 Si–Si bonds opened and 2 Si–Ti and 3 Si–Si bonds formed.", "bond_from_its_Mo_to_Si_ang": 2.44}}, "orbital_levels_from_the_vacuum_eV": {"about": "An empty level within 1.2 eV of the vacuum is left out.", "r²SCAN+rVV10": {"free_adsorbate": {"highest_filled": -11.13, "lowest_empty": -6.26}}}, "notes_on_the_results": {"doubts": ["It counts as whole, but has 2 Mo–F bonds stretched by over 18%, and so has gone part of the way to a reaction."]}, "runs_below": "They are those on the slab with its adsorbate, and any that ran out of memory. The references' had like inputs, and are left out with their warnings. The first steps were stopped after six on purpose, which the DFT code can call a failure.", "run_times": ["relaxations with a learned potential, and not DFT (103 atoms): 35 s on one shared H100.", "search for poses with the learned potential PET-MAD-S 1.6.0 and D3 (103 atoms): 1,219 s on 16 vCPUs (AMD EPYC).", "r²SCAN+rVV10 first steps from several poses in the DFT code, 4 runs (103 atoms): 423 to 1,253 s each on 8 vCPUs (AMD EPYC, Intel Xeon).", "r²SCAN+rVV10 relaxation, 5 runs (103 atoms): 200 to 703 s each on 8 vCPUs (AMD EPYC, Intel Xeon).", "r²SCAN+rVV10 single point (103 atoms): 1,138 s on 32 vCPUs (Intel Xeon).", "r²SCAN+rVV10 single point, 3 runs (103 atoms): 235 to 1,093 s each on 16 vCPUs (AMD EPYC, Intel Xeon).", "rev-vdW-DF2 relaxation, 2 runs (103 atoms): 172 to 226 s each on 8 vCPUs (AMD EPYC, Intel Xeon).", "rev-vdW-DF2 single point, 2 runs (103 atoms): 50 to 68 s each on 16 vCPUs (AMD EPYC).", "vdW-DF2 relaxation, 2 runs (103 atoms): 234 to 290 s each on 8 vCPUs (AMD EPYC).", "vdW-DF2 single point, 2 runs (103 atoms): 66 to 87 s each on 16 vCPUs (AMD EPYC).", "optB88-vdW relaxation, 2 runs (103 atoms): 181 to 352 s each on 8 vCPUs (AMD EPYC).", "optB88-vdW single point, 2 runs (103 atoms): 61 to 338 s each on 16 vCPUs (AMD EPYC, Intel Xeon)."]}